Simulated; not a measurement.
{"formula": "AgAu7In2Sn2", "space_group": "I4/mmm", "property": "Bader charges", "method": {"name": "r²SCAN, with Bader's analysis of the density", "program": "our DFT code", "known_error": "In our tests on over 100 crystals, our DFT code's and VASP's mean charges of an element differed by 0.01 e in the median, and by about 0.3 e at most, in perchlorates, where our DFT code's match a calculation with all the electrons."}, "notes": ["Sites are numbered by element in the order of the structure's list, and are given only where an element's atoms differ by 0.05 e or more.", "A Bader charge is not an oxidation state: in a salt it's usually smaller, and in an alloy it also counts how the atoms share the space.", "Our own script averages the atoms' charges, and gives any maximum of the density on a bond between two like atoms of a non-metal or metalloid to those atoms.", "Electrons between the atoms, as in an electride, count as an atom's unless the density has a maximum there.", "The values leave out spin–orbit coupling."], "structure": {"cell": {"a": 3.97, "c": 34.185}, "sites": [["Ag", "2a", 0, 0, 0], ["Au", "2b", 0, 0, 0.5], ["Au", "4e", 0, 0, 0.2976], ["Au", "8g", 0, 0.5, 0.0651], ["In", "4e", 0, 0, 0.376], ["Sn", "4e", 0, 0, 0.2152]], "relaxed_in": "r²SCAN", "starting_structure": "a calculated one from the Alexandria database"}, "values": {"mean_charges_e": {"Ag": 0.27, "Au": -0.44, "In": 0.7, "Sn": 0.71}, "charges_of_unlike_sites_e": {"Au1": -0.16, "Au2": -0.88, "Au3": -0.29}, "mean_basin_volumes_Å3": {"Ag": 15.3, "Au": 22.4, "In": 25.3, "Sn": 23.3}}, "ground_state": {"method": "r²SCAN", "program": "our DFT code", "energy_above_hull_meV_per_atom": 75, "magnetic_order": "none"}, "notes_on_the_results": {"notes": ["The remaining notes are on the crystal's structure and ground state.", "The crystal's relaxation began in space group C2/m with 12 atoms in the primitive cell, and ended within 0.03 Å of the higher symmetry of space group I4/mmm."]}, "run_times": {"this_property": ["Our DFT code, r²SCAN single point with Bader charges (12 atoms, 392 k-points): 40 s on 16 vCPUs (Intel Xeon)."]}}